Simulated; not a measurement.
{"formula": "RhSn2", "space_group": "I4/mcm", "property": "surface energy and work function", "of": {"face": "(1 1 0)", "termination": "half a plane of Sn, with Sn at 1.48 Å beneath it as cut"}, "method": {"name": "r²SCAN on a slab", "program": "dft", "known_error": "In our r²SCAN tests, work functions were 0.2 eV too low on average and up to 0.7 (37 faces of 16 crystals), and five elements' mean surface energies within 21% of measurement; compounds' are untested."}, "notes": ["The surface stress is rough: in our test on one face of a metal, it went from 0.8 to 1.9 N/m with the mesh and the thickness.", "The cut leaves half of one plane on each side, and a face that ends in a whole plane can have very different values.", "The cut breaks 38.5 Sn–Sn (2.95 to 3.54 Å) and 15.4 Rh–Sn (2.80 Å) bonds per nm², for the two new faces together.", "The slab is bare and stoichiometric. A learned potential (PET-OMat) chose its cut and starting positions, from which r²SCAN relaxed it. A reconstruction may have been missed, and no other thickness was tried.", "The values leave out spin–orbit coupling.", "The remaining notes are on the crystal's structure and ground state.", "A real form can lie above another if it is made at high pressure or temperature. DFT can also misrank two forms, as r²SCAN puts rutile above anatase, and hcp Co above bcc."], "values": {"surface_energy_J_per_m2": 0.82, "work_function_eV": 4.4, "tensile_surface_stress_averaged_over_directions_N_per_m": 1.8, "outer_atoms_move_out_from_slab_middle_A": {"Sn": -0.09}}, "structure": {"cell": {"a": 6.435, "c": 5.71}, "sites": [["Rh", "4a", 0, 0, 0.25], ["Sn", "8h", 0.1623, 0.6623, 0]], "relaxed_in": "r²SCAN", "starting_structure": "a measured one from the Crystallography Open Database", "slab": {"atoms": 36, "thickness_A": 13.7, "surface_cell": {"a": 5.37, "b": 9.7, "gamma": 94.1}}}, "ground_state": {"method": "r²SCAN", "program": "dft", "energy_above_hull_meV_per_atom": 51, "magnetic_order": "none"}, "notes_on_the_results": {"notes": ["Another cut of this face gives 0.87 J/m², as the mean of its two sides.", "The remaining notes are on the crystal's structure and ground state.", "The crystal lies 51 meV per atom above another structure of this formula, one built by analogy with a form of IrSn₂, in space group Fm-3m."]}, "run_times": {"this_property": ["The learned potential PET-OMat, first guess at the structure, which DFT may not use (6 atoms): 9 s on 4 vCPUs (AMD EPYC).", "The learned potential PET-OMat, screening and relaxations of candidate slabs, 3 runs (at most 112 atoms): from 32 s (1 face) to 2.5 min (13 faces) on 16 vCPUs (AMD EPYC), summing to 3.9 min.", "r²SCAN relaxation in a fixed cell, 4 runs (cell with vacuum): from 22 s (18 atoms, 49 k-points, 5 steps) to 66 s (36 atoms, 28 k-points, 6 steps) on 16 vCPUs (AMD EPYC), summing to 2.8 min.", "r²SCAN single point, 5 runs: from 25 s (18 atoms, 121 k-points, cell with vacuum) to 68 s (36 atoms, 66 k-points, cell with vacuum) on 16 vCPUs (AMD EPYC), summing to 4.0 min.", "r²SCAN single point, 3 runs (6 atoms): from 35 s (1,815 k-points) to 65 s (1,890 k-points) on 4 vCPUs (AMD EPYC), summing to 2.3 min.", "Together these used 3.0 vCPU-hours.", "These runs were for 4 cuts of its faces together."]}}